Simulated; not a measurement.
{"formula": "CePaO4", "space_group": "R-3m", "property": "Bader charges", "method": {"name": "r²SCAN, with Bader's analysis of the density", "program": "our DFT code", "known_error": "In our tests on over 100 crystals, our DFT code's and VASP's mean charges of an element differed by 0.01 e in the median, and by about 0.3 e at most, in perchlorates, where our DFT code's match a calculation with all the electrons."}, "notes": ["A Bader charge is not an oxidation state: in a salt it's usually smaller, and in an alloy it also counts how the atoms share the space.", "Our own script averages the atoms' charges, and gives any maximum of the density on a bond between two like atoms of a non-metal or metalloid to those atoms.", "The values leave out spin–orbit coupling.", "The remaining notes are on the crystal's structure and ground state.", "Few compounds of Pa have been made, so a missing competing phase is likelier than usual.", "r²SCAN leaves the 4f electron of trivalent Ce at the Fermi level, which can make an insulator a metal. A partly filled 4f shell has several states in r²SCAN, and a calculation can end in one that is up to 0.1 eV per atom above the lowest.", "The ground state's two gaps alone don't show whether spin–orbit coupling has inverted the bands.", "Beside the open 4f shell of trivalent Ce, Eu or Yb, the gap in r²SCAN usually opens at the 4f levels, and was 4 to 8 times too narrow in our tests on five oxides.", "r²SCAN can choose the wrong magnetic order, or give one to a crystal that really has none."], "caution": "The crystal's structure or ground state is in some doubt; see the notes after the results.", "values": {"mean_charges_e": {"Ce": 2.18, "Pa": 2.96, "O": -1.28}, "mean_basin_volumes_Å3": {"Ce": 16.8, "Pa": 15.1, "O": 12.8}}, "structure": {"cell": {"a": 3.902, "c": 18.916}, "sites": [["Ce", "3a", 0, 0, 0], ["Pa", "3b", 0, 0, 0.5], ["O", "6c", 0, 0, 0.1329], ["O", "6c", 0, 0, 0.3842]], "relaxed_in": "r²SCAN", "starting_structure": "a calculated one from the Alexandria database"}, "ground_state": {"method": "r²SCAN", "program": "our DFT code", "energy_above_hull_meV_per_atom": 0, "magnetic_order": "antiferromagnetic", "kind_of_order_is_decided_in_this_method": false}, "notes_on_the_results": {"notes": ["The remaining notes are on the crystal's structure and ground state.", "The magnetic order is undecided, since the lowest states are too close to rank with confidence."]}, "run_times": {"this_property": ["Our DFT code, r²SCAN single point with Bader charges (12 atoms, 256 k-points, spin-polarised): 34 s on 4 vCPUs (Intel Xeon)."]}}